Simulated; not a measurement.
{"formula": "FrRb2PdF5", "space_group": "P4/mbm", "property": "band gap", "method": {"name": "HSE06, without phonons or spin–orbit coupling, but for the values that name the coupling", "program": "dft", "known_error": "We have no test on such crystals, and in our tests on nine compounds of Pd, Pt or Ir without moments, none an oxide, fluoride or chloride, HSE06 missed the measured gap by 0.3 eV on average, either way."}, "notes": ["If this gap lies between the filled and the empty d levels of Pd, excitations within that shell can absorb light far below it.", "The change that spin–orbit coupling makes to the gap is from HSE06 made self-consistent with it.", "The remaining notes are on the crystal's structure and ground state.", "Nearly all the compounds of Fr from which the hull is built are copies of like elements' compounds, so a missing competing phase is likelier than usual."], "values": {"band_gap_eV": 4.67, "gap_type": "indirect, but nearly direct", "valence_top_at": "A", "conduction_bottom_at": "R", "least_direct_gap_eV": 4.69, "least_direct_gap_at": "A", "band_gap_with_spin_orbit_eV": 4.56, "least_direct_gap_with_spin_orbit_eV": 4.57}, "structure": {"cell": {"a": 7.619, "c": 6.402}, "sites": [["Fr", "2a", 0, 0, 0], ["Rb", "4h", 0.176, 0.676, 0.5], ["Pd", "2d", 0, 0.5, 0], ["F", "2b", 0, 0, 0.5], ["F", "8k", 0.3717, 0.8717, 0.2181]], "relaxed_in": "r²SCAN", "starting_structure": "a guess, made by putting other elements into another crystal's structure, with its cell estimated from like compounds, by learned potentials and a fit to DFT's volumes"}, "ground_state": {"method": "r²SCAN", "program": "dft", "energy_above_hull_meV_per_atom": 0, "band_gap_eV": 2.78, "band_gap_with_spin_orbit_eV": 2.66, "magnetic_order": "none"}, "run_times": {"this_property": ["HSE06 single point with band energies, 2 runs (18 atoms): 19 s (3×3×3 k-mesh, bands at 3 k-points) and 28 s (36 k-points, bands at 6 k-points) on 32 vCPUs (Intel Xeon).", "HSE06+SOC single point with band energies (18 atoms, 3×3×3 k-mesh, bands at 3 k-points): 25 min on 16 vCPUs (Intel Xeon).", "Together these used 7.2 vCPU-hours."]}}